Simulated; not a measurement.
{"formula": "Ca8Rh2Sn", "space_group": "C2/m", "property": "electric field gradients and quadrupole couplings", "method": {"name": "r²SCAN", "program": "dft", "known_error": "In our tests on 74 crystals, 83 quadrupole couplings of various elements lay typically 10% from the measured ones, and within 25% four times in five, though small ones can be far off."}, "notes": ["The gradients are for atoms at rest. Vzz is the tensor's principal value of largest size. A coupling is the size of eQVzz/h, for the isotope's tabulated quadrupole moment Q (Stone, IAEA, INDC(NDS)-0833, 2021). A site's number counts its element's sites in the structure's order.", "Spin–orbit coupling is left out, which can move the gradients at and beside Sn. In our tests it moved some heavy elements' by next to nothing, and Bi's in Bi₂Se₃ by over half."], "caution": "Some of these results are doubtful; see the notes after them.", "structure": {"cell": {"a": 9.113, "b": 13.453, "c": 5.526, "beta": 103.36}, "sites": [["Ca", "4g", 0, 0.2454, 0], ["Ca", "4i", 0.3791, 0, 0.2015], ["Ca", "8j", 0.1931, 0.1345, 0.5765], ["Rh", "4h", 0, 0.3178, 0.5], ["Sn", "2a", 0, 0, 0]], "relaxed_in": "r²SCAN", "starting_structure": "a calculated one from the Alexandria database"}, "values": {"sites": {"Ca1": {"Vzz_1e21_V_per_m2": 3.15, "asymmetry": 0.56, "Vzz_axis": "at 89° to its shortest bond (to Rh)", "isotope": "43Ca", "quadrupole_coupling_size_MHz": 3.1, "highest_NQR_line_MHz": 0.643}, "Ca2": {"Vzz_1e21_V_per_m2": 2.45, "asymmetry": 0.45, "Vzz_axis": "at 74° to its shortest bond (to Rh)", "isotope": "43Ca", "quadrupole_coupling_size_MHz": 2.42, "highest_NQR_line_MHz": 0.507}, "Ca3": {"Vzz_1e21_V_per_m2": 1.94, "asymmetry": 0.88, "Vzz_axis": "at 86° to its shortest bond (to Rh)", "isotope": "43Ca", "quadrupole_coupling_size_MHz": 1.92, "highest_NQR_line_MHz": 0.377}, "Rh": {"Vzz_1e21_V_per_m2": -1.55, "asymmetry": 0.13}, "Sn": {"Vzz_1e21_V_per_m2": 7.68, "asymmetry": 0.59}}}, "ground_state": {"method": "r²SCAN", "program": "dft", "energy_above_hull_meV_per_atom": 71, "magnetic_order": "none"}, "notes_on_the_results": {"notes": ["At Rh and Sn, a coarser mesh of k-points may change the gradient by up to a quarter, or by 0.04 × 10²¹ V/m² where it is small.", "Where the asymmetry is near 1, Vzz's sign and axis say little."]}, "run_times": {"this_property": ["r²SCAN single point with electric field gradients, 2 runs (11 atoms): 7 s (288 k-points) and 24 s (588 k-points) on 16 vCPUs."]}}